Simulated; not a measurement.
{"formula": "Li3AlBi2", "space_group": "Ibam", "property": "spin–orbit splittings at the band edges", "method": {"name": "r²SCAN with spin–orbit coupling", "program": "dft", "known_error": "In our tests on 11 semiconductors with no atom heavier than tellurium, r²SCAN's split-off energies were typically 5% under the measured ones (in Carrier and Wei, arXiv:cond-mat/0403409), while its gaps are usually too narrow, and its spin splittings have had only one test against measurement (Sakano et al., arXiv:1205.3005)."}, "notes": ["The bands, and so the gap, were made self-consistent with spin–orbit coupling, with no atom moved.", "The remaining notes are on the crystal's structure and ground state.", "Without spin–orbit coupling, the gap in r²SCAN of a compound of Pb, Bi or Po can be far wider than the real one, as it is in PbTe and Bi₂Te₃.", "With spin–orbit coupling a gap in r²SCAN is usually too narrow, so it needn't be nearer the real one than the gap without."], "structure": {"cell": {"a": 6.003, "b": 14.149, "c": 6.576}, "sites": [["Li", "4a", 0, 0, 0.25], ["Li", "8j", 0.2433, 0.1689, 0], ["Al", "4b", 0.5, 0, 0.25], ["Bi", "8j", 0.2384, 0.3754, 0]], "relaxed_in": "r²SCAN", "starting_structure": "a calculated one from the Open Quantum Materials Database"}, "values": {"r²SCAN_gap_without_the_coupling_eV": 0.12, "r²SCAN_gap_with_the_coupling_eV": 0.0}, "ground_state": {"method": "r²SCAN", "program": "dft", "energy_above_hull_meV_per_atom": 0, "magnetic_order": "none"}, "notes_on_the_results": {"notes": ["With the coupling any gap is under 0.05 eV in this functional, so there are no band edges to tell of.", "The remaining notes are on the crystal's structure and ground state.", "Spin–orbit coupling takes the ground state's density of states at the Fermi level from 0.00 to 0.04 per eV per atom."]}, "run_times": {"this_property": ["r²SCAN+SOC single point with band energies (12 atoms, 48 k-points, with a search for the band edges over many further k-points): 11 s on 16 vCPUs (Intel Xeon)."]}}